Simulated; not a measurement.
{"formula": "TaNb3W4", "space_group": "Pmmm", "property": "electric field gradients and quadrupole couplings", "method": {"name": "r²SCAN", "program": "dft", "known_error": "In our tests on 74 crystals, 83 quadrupole couplings of various elements lay typically 10% from the measured ones, and within 25% four times in five, though small ones can be far off."}, "notes": ["Spin–orbit coupling is left out, which can move the gradients at and beside Ta and W. In our tests it moved some heavy elements' by next to nothing, and Bi's in Bi₂Se₃ by over half."], "caution": "Some of these results are doubtful; see the notes after them.", "structure": {"cell": {"a": 3.232, "b": 4.561, "c": 9.123}, "sites": [["Ta", "1a", 0, 0, 0], ["Nb", "1c", 0, 0, 0.5], ["Nb", "2r", 0, 0.5, 0.2493], ["W", "1f", 0.5, 0.5, 0], ["W", "1h", 0.5, 0.5, 0.5], ["W", "2s", 0.5, 0, 0.2503]], "relaxed_in": "r²SCAN", "starting_structure": "a calculated one from the Alexandria database"}, "values": {"sites": null}, "ground_state": {"method": "r²SCAN", "program": "dft", "energy_above_hull_meV_per_atom": 27, "magnetic_order": "none"}, "notes_on_the_results": {"notes": ["The gradients are for atoms at rest. Vzz is the tensor's principal value of largest size, in 10²¹ V/m², and η its asymmetry. C_Q is the size of eQVzz/h, for ⁹³Nb, which has spin 9/2 and Q = −320 mb (Stone, IAEA, INDC(NDS)-0833, 2021). A site's number counts its element's sites in the structure's order. None is given as a value, since a gradient at Nb didn't settle.", "The gradient at Nb1 didn't settle, since its Vzz of about +0.26 changes by 0.11 on a coarser mesh of k-points.", "The gradient at Nb2 didn't settle, since its Vzz of about +0.23 changes by 0.14 on a coarser mesh of k-points.", "Vzz at other sites: Ta −1.33, W1 +3.57, W2 +0.88, W3 −1.71. Vzz at W2 is unsure, since it changes much with the k-points.", "At another element's site that isn't called unsure, a coarser mesh of k-points may change the gradient by up to a quarter, or by 0.04 × 10²¹ V/m² where it is small."]}, "run_times": {"this_property": ["r²SCAN single point with electric field gradients, 2 runs (8 atoms): 10 s (1,300 k-points) and 14 s (2,940 k-points) on 16 vCPUs (AMD EPYC)."]}}